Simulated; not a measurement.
{"formula": "Fe2C2N3H3F5", "space_group": "C2/c", "property": "orbital make-up of the electronic states", "method": {"name": "r²SCAN, with Löwdin's projections of the states", "program": "our DFT code", "known_error": "In our tests on 61 crystals, our DFT code and VASP agreed within 0.05 eV on a centre and 1 point on a share nine times in ten, but another choice of orbitals often changes a share by 10 to 60% of itself, and typically moves a centre by 0.1 eV, or by 0.3 for an early metal's d and 0.7 for a metal's p."}, "notes": ["Our DFT code projects the states on free atoms' orbitals, made orthogonal by Löwdin's method, and our own script averages over energy, so counts and shares are approximate.", "A shell's centre is the mean energy of the middle 80% of its filled states, over all its element's atoms, and its marks are the means around their 10% and 90% points. Its count includes its share of the bonds, so a formally empty shell has one too.", "Energies are from the Fermi level, and states are counted down to −12 eV. A shell may have gaps between its marks, so its centre is a mean and needn't be a level. Weight in a distant band can pull a mark far out, and the centre too.", "Densities of states are of both spins, and are converged to about 5%, except beside narrow peaks and in dips. Those at the Fermi level are averaged over about 0.1 eV, so beside a steep edge they take in its tail.", "Most metals' empty p shells aren't projected on, so their neighbours' counts and shares take in part of that weight.", "The remaining notes are on the crystal's structure and ground state.", "Without a U, r²SCAN can turn an insulating oxide or halide with moments into a metal.", "r²SCAN can give a metal moments that are too large, or that the real one lacks, and can choose the wrong order."], "caution": "Some of these results are doubtful; see the notes after them.", "structure": {"cell": {"a": 11.699, "b": 9.462, "c": 7.479, "beta": 129.09}, "sites": [["Fe", "4a", 0, 0, 0], ["Fe", "4c", 0.25, 0.25, 0], ["C", "8f", 0.1177, 0.4552, 0.3818], ["N", "4e", 0, 0.3695, 0.25], ["N", "8f", 0.0755, 0.4122, 0.8345], ["H", "4e", 0, 0.2613, 0.25], ["H", "8f", 0.2294, 0.4193, 0.5071], ["F", "4e", 0, 0.076, 0.25], ["F", "8f", 0.1503, 0.139, 0.7091], ["F", "8f", 0.1522, 0.1386, 0.0878]], "relaxed_in": "r²SCAN", "starting_structure": "a measured one from the Crystallography Open Database"}, "values": {"filled_shells": {"Fe 3d": {"electrons_per_atom": 5.9, "centre_eV": -4.75, "lower_mark_eV": -7.8, "upper_mark_eV": -1.5}, "C 2p": {"electrons_per_atom": 2.2, "centre_eV": -7.11, "lower_mark_eV": -10.7, "upper_mark_eV": -3.3}, "N 2p": {"electrons_per_atom": 3.0, "centre_eV": -6.2, "lower_mark_eV": -9.8, "upper_mark_eV": -3.7}, "H 1s": {"electrons_per_atom": 0.5, "centre_eV": -9.05, "lower_mark_eV": -11.6, "upper_mark_eV": -7.2}, "F 2p": {"electrons_per_atom": 5.7, "centre_eV": -6.04, "lower_mark_eV": -8.0, "upper_mark_eV": -4.2}}, "states_at_the_fermi_level_per_eV_per_atom": 0.17, "mean_states_per_eV_per_atom_in_ranges_from_the_fermi_level": {"−1.5 to 0 eV": 0.044, "−0.3 to 0 eV": 0.22, "0 to 0.3 eV": 0.22, "0 to 1.5 eV": 0.22}, "shares_at_the_fermi_level_percent": {"Fe 3d": 92, "F 2p": 6, "C 2p": 1}, "states_at_the_fermi_level_per_eV_per_atom_of_its_element": {"Fe 3d": 1.16, "C 2p": 0.007, "N 2p": 0.003, "H 1s": 0.0, "F 2p": 0.032}}, "ground_state": {"method": "r²SCAN", "program": "our DFT code", "energy_above_hull_meV_per_atom": 98, "magnetic_order": "antiferromagnetic"}, "notes_on_the_results": {"notes": ["What a shell has below the lowest energy that is counted, as in the 2s bands of N, O and F, is left out, so its count can be short. That limit may run through a band here, so the marks and centres of C 2p and H 1s may depend on it.", "Within 1.5 eV of the Fermi level the density of states, per eV and atom and averaged over about 0.1 eV, is highest (0.61) at +0.60 eV. It stays above half of that from +0.48 to +0.68 eV. Unaveraged, it is under 0.002, as in a gap or a very light band, from about −1.77 to −0.28 eV.", "The remaining notes are on the crystal's structure and ground state.", "The crystal's relaxation began in space group Imma with 30 atoms in the primitive cell, and didn't keep that symmetry.", "The ground state's Fermi level lies about 0.3 eV above a gap of about 1.5 eV, with 2 electrons between them for every 30 atoms."]}, "run_times": {"this_property": ["Our DFT code, r²SCAN single point with density of states (30 atoms, 6×6×6 k-mesh, 1,200-point k-mesh for the density of states, spin-polarised): 5.2 min on 16 vCPUs (AMD EPYC)."]}}